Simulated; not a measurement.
{"formula": "Sr2PdAu3As4", "space_group": "P-4m2", "property": "orbital make-up of the electronic states", "method": {"name": "r²SCAN, with Löwdin's projections of the states", "program": "our DFT code", "known_error": "In our tests on 61 crystals, our DFT code and VASP agreed within 0.05 eV on a centre and 1 point on a share nine times in ten, but another choice of orbitals often changes a share by 10 to 60% of itself, and typically moves a centre by 0.1 eV, or by 0.3 for an early metal's d and 0.7 for a metal's p."}, "notes": ["Our DFT code projects the states on free atoms' orbitals, made orthogonal by Löwdin's method, and our own script averages over energy, so counts and shares are approximate.", "A shell's centre is the mean energy of the middle 80% of its filled states, over all its element's atoms, and its marks are the means around their 10% and 90% points. Its count includes its share of the bonds, so a formally empty shell has one too.", "Energies are from the Fermi level, and states are counted down to −12 eV, or −17 for As 4s and As 4p. A shell may have gaps between its marks, so its centre is a mean and needn't be a level. Weight in a distant band can pull a mark far out, and the centre too.", "Densities of states are of both spins, and are converged to about 5%, except beside narrow peaks and in dips. Those at the Fermi level are averaged over about 0.1 eV, so beside a steep edge they take in its tail.", "The rest of the states lies in shells that aren't named, such as most elements' outer s, or in no orbital, as between the atoms. Most metals' empty p shells aren't projected on, so their neighbours' counts and shares take in part of that weight.", "The empty d shell of Sr is projected on for the shares, and not for the counts.", "The d shell of Sr is wide enough to take in part of the neighbours' states, so its weight at the Fermi level can be too high.", "These states are calculated without spin–orbit coupling, which would split Au 5d."], "structure": {"cell": {"a": 4.543, "c": 10.491}, "sites": [["Sr", "2g", 0, 0.5, 0.2458], ["Pd", "1a", 0, 0, 0], ["Au", "1b", 0.5, 0.5, 0], ["Au", "2g", 0, 0.5, 0.6321], ["As", "1c", 0.5, 0.5, 0.5], ["As", "1d", 0, 0, 0.5], ["As", "2g", 0, 0.5, 0.873]], "relaxed_in": "r²SCAN", "starting_structure": "a calculated one from the Alexandria database"}, "values": {"filled_shells": {"Pd 4d": {"electrons_per_atom": 9.4, "centre_eV": -2.82, "lower_mark_eV": -4.4, "upper_mark_eV": -1.1}, "Au 5d": {"electrons_per_atom": 9.6, "centre_eV": -5.19, "lower_mark_eV": -6.4, "upper_mark_eV": -3.1}, "As 4s": {"electrons_per_atom": 1.8, "centre_eV": -11.25, "lower_mark_eV": -12.7, "upper_mark_eV": -3.7}, "As 4p": {"electrons_per_atom": 3.9, "centre_eV": -3.71, "lower_mark_eV": -6.6, "upper_mark_eV": -0.8}}, "states_at_the_fermi_level_per_eV_per_atom": 0.37, "mean_states_per_eV_per_atom_in_ranges_from_the_fermi_level": {"−1.5 to 0 eV": 0.48, "−0.3 to 0 eV": 0.3, "0 to 0.3 eV": 0.42, "0 to 1.5 eV": 0.26}, "shares_at_the_fermi_level_percent": {"As 4p": 54, "Pd 4d": 12, "Au 5d": 12, "Sr 4d": 11, "As 4s": 4, "the rest": 8}, "states_at_the_fermi_level_per_eV_per_atom_of_its_element": {"Sr 4d": 0.21, "Pd 4d": 0.45, "Au 5d": 0.15, "As 4s": 0.033, "As 4p": 0.5}}, "ground_state": {"method": "r²SCAN", "program": "our DFT code", "energy_above_hull_meV_per_atom": 127, "magnetic_order": "none"}, "notes_on_the_results": {"notes": ["Within 1.5 eV of the Fermi level the density of states, per eV and atom and averaged over about 0.1 eV, is highest (0.64) at −1.40 eV. Within 1.5 eV of the Fermi level it is lowest (0.13) at +1.20 eV."]}, "run_times": {"this_property": ["Our DFT code, r²SCAN single point with density of states, 2 runs (10 atoms, 256 k-points, 1,575-point k-mesh for the density of states): 29 to 51 s each on 16 vCPUs.", "Of these, the runs added for the analysis of the shells (methods run: r²SCAN) used 14 vCPU-minutes.", "Of these, the runs added for the analysis of the Fermi level (methods run: r²SCAN) used 7.7 vCPU-minutes.", "A calculation may also rest on runs that weren't added for it."]}}